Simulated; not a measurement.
{"formula": "PrMn2Si2", "space_group": "I4/mmm", "property": "orbital make-up of the electronic states", "method": {"name": "r²SCAN, with Löwdin's projections of the states", "program": "our DFT code", "known_error": "In our tests on 61 crystals, our DFT code and VASP agreed within 0.05 eV on a centre and 1 point on a share nine times in ten, but another choice of orbitals often changes a share by 10 to 60% of itself, and typically moves a centre by 0.1 eV, or by 0.3 for an early metal's d and 0.7 for a metal's p."}, "notes": ["Our DFT code projects the states on free atoms' orbitals, made orthogonal by Löwdin's method, and our own script averages over energy, so counts and shares are approximate.", "A shell's centre is the mean energy of the middle 80% of its filled states, over all its element's atoms, and its marks are the means around their 10% and 90% points. Its count includes its share of the bonds, so a formally empty shell has one too.", "Energies are from the Fermi level, and states are counted down to −12 eV, or −17 for Pr 5d and Si 3p. A shell may have gaps between its marks, so its centre is a mean and needn't be a level. Weight in a distant band can pull a mark far out, and the centre too.", "Densities of states are of both spins, and are converged to about 5%, except beside narrow peaks and in dips. Those at the Fermi level are averaged over about 0.1 eV, so beside a steep edge they take in its tail.", "The rest of the states lies in shells that aren't named, such as most elements' outer s, or in no orbital, as between the atoms. Most metals' empty p shells aren't projected on, so their neighbours' counts and shares take in part of that weight.", "The d shell of Pr is wide enough to take in part of the neighbours' states, so its weight in the filled states and at the Fermi level can be too high.", "The remaining notes are on the crystal's structure and ground state.", "Pr is calculated as trivalent, with its 4f electrons held in the core, so their moment and levels are left out. Its PAW file is pslibrary's, regenerated with an added f projector that was set by agreement with VASP.", "r²SCAN can give a metal moments that are too large, or that the real one lacks, and can choose the wrong order.", "r²SCAN's large moments on Mn made several metals' volumes over 5% too large in our tests."], "caution": "The crystal's structure or ground state is in some doubt; see the notes after the results.", "values": {"filled_shells": {"Pr 5d": {"electrons_per_atom": 2.4, "centre_eV": -2.91, "lower_mark_eV": -7.6, "upper_mark_eV": -0.7}, "Mn 3d": {"electrons_per_atom": 5.6, "centre_eV": -3.2, "lower_mark_eV": -4.5, "upper_mark_eV": -1.2}, "Si 3p": {"electrons_per_atom": 3.2, "centre_eV": -3.29, "lower_mark_eV": -5.9, "upper_mark_eV": -1.3}}, "states_at_the_fermi_level_per_eV_per_atom": 0.61, "mean_states_per_eV_per_atom_in_ranges_from_the_fermi_level": {"−1.5 to 0 eV": 0.39, "−0.3 to 0 eV": 0.55, "0 to 0.3 eV": 0.66, "0 to 1.5 eV": 0.86}, "shares_at_the_fermi_level_percent": {"Mn 3d": 55, "Pr 5d": 17, "Si 3p": 16, "the rest": 12}, "states_at_the_fermi_level_per_eV_per_atom_of_its_element": {"Pr 5d": 0.53, "Mn 3d": 0.84, "Si 3p": 0.24}}, "structure": {"cell": {"a": 4.149, "c": 10.482}, "sites": [["Pr", "2a", 0, 0, 0], ["Mn", "4d", 0, 0.5, 0.25], ["Si", "4e", 0, 0, 0.382]], "relaxed_in": "r²SCAN", "starting_structure": "a measured one from the Crystallography Open Database"}, "ground_state": {"method": "r²SCAN", "program": "our DFT code", "energy_above_hull_meV_per_atom": 0, "magnetic_order_without_4f_moments": "antiferromagnetic"}, "notes_on_the_results": {"notes": ["Within 1.5 eV of the Fermi level the density of states, per eV and atom and averaged over about 0.1 eV, is highest (1.43) at +1.35 eV. Within 1.5 eV of the Fermi level it is lowest (0.23) at −0.80 eV.", "The remaining notes are on the crystal's structure and ground state.", "Its volume ends 6% larger than in the measured structure from which it began, which is beyond the usual error."]}, "run_times": {"this_property": ["Our DFT code, r²SCAN single point with density of states (5 atoms, 9×9×9 k-mesh, 17×17×17 k-mesh for the density of states, spin-polarised): 28 s on 16 vCPUs (AMD EPYC)."]}}